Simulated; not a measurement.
{"formula": "ZnIn2O4", "space_group": "Fd-3m", "property": "point defect", "of": {"defect": "interstitial O"}, "method": {"name": "HSE06 supercell at one k-point, with the atoms held where r²SCAN left them after a search in PBEsol, and corrected for its size", "program": "VASP 6.6.1, with our DFT code for the band gap and the permittivities, and pydefect 0.10.1 for the correction"}, "notes": ["Each charge's spin was chosen at a k-point that splits degenerate levels, and in PBEsol unless another came close there, so a higher one may be the true one. Only its likeliest places were calculated, so a lower one may have been missed. Only the nearest neighbours are listed, so longer bonds may be left out.", "The remaining notes are on the crystal's structure and ground state.", "The gap of an oxide of Zn, Cd, In or tetravalent Sn in r²SCAN is often half the real one."], "caution": "Some of these results are doubtful; see the notes after them.", "values": {"host_band_gap_eV": 2.95, "stable_charges": [1, 0], "transition_levels": [{"charges": "+1/0", "above_valence_band_eV": 1.33, "below_conduction_band_eV": 1.62}]}, "structure": {"origin_choice": 2, "cell": {"a": 8.925}, "sites": [["Zn", "8a", 0.125, 0.125, 0.125], ["In", "16d", 0.5, 0.5, 0.5], ["O", "32e", 0.256, 0.256, 0.256]], "relaxed_in": "r²SCAN", "starting_structure": "a calculated one from the Materials Project"}, "ground_state": {"method": "r²SCAN", "program": "our DFT code", "energy_above_hull_meV_per_atom": 33, "magnetic_order": "none"}, "notes_on_the_results": {"notes": ["Charges from +2 to −2 were calculated, in a supercell of 84 atoms whose images lie 10.9 Å apart. There, at one mean-value k-point, away from Γ, VASP relaxed 18 defect structures with PBEsol, and then, with r²SCAN, the best at each charge that the defect held. A relaxation stops, often at its first step in the second functional, once it is predicted to gain under 4 meV more in the first or 8 meV in the second, and that gain is counted. One that runs out of steps may have up to 50 meV left. The size correction (after Kumagai and Oba) uses a static permittivity of 10.5.", "VASP then ran HSE06 on three of the defect's structures and on the perfect cell, with the atoms held. Those are the states that were stable in r²SCAN or might become so, and the hybrid hasn't tested any other charge. The valence-band top is the perfect cell's highest level, moved by r²SCAN's step from its k-point to the true top, and the gap of 3.0 eV is HSE06's by our DFT code.", "As the Fermi level rises through the gap, the defect's charge goes from +1 to 0. (+1/0) lies 1.33 eV above the valence-band top and 1.62 eV below the conduction-band bottom. No negative state was found to be stable in the gap.", "Counting from the valence-band top, the study from r²SCAN's energies, in the same gap, has (+2/+1) at 0.37 eV; (+1/0) at 1.40 eV.", "At a charge of 0, it has 1 O at 1.48 Å, and one O atom has moved 0.8 Å away from it. At a charge of +1, with one unpaired electron and 90% of the atoms' spin on two O, it has 1 O at 1.36 Å, and one O atom has moved 0.8 Å away from it.", "At a charge of +2, HSE06 leaves a force of 2.4 eV/Å, net of any in the perfect cell, on an atom of a localised state that misses being stable by 0.07 eV, so that state might gain up to some tenths of an eV by relaxing.", "HSE06 often makes so wide a gap too narrow, by a few tenths of an eV or, in the widest, by over 2 eV, so levels may lie further from one edge or both than is given, and one just inside the true gap may be missed.", "The remaining notes are on the crystal's structure and ground state.", "Learned potentials relaxed some other structures of this formula and put them higher, and DFT didn't calculate them, so one may still be lower."], "on_the_method": {"known_error": "This sort of defect wasn't checked systematically, but donors' levels deeper than 0.1 eV were 0.3 eV from measured ones on average, and anion vacancies' 0.5 eV."}}, "run_times": {"this_property": ["Our DFT code, r²SCAN single point (14 atoms, 4×4×4 k-mesh): 4 s on 4 vCPUs (Intel Xeon 6975P-C).", "Our DFT code, HSE06 single point (14 atoms, 4×4×4 k-mesh): 18 s on 16 vCPUs (Intel Xeon).", "Our DFT code, r²SCAN single point with band energies (14 atoms, 5×5×5 k-mesh, bands at 4 k-points): 6 s on 4 vCPUs (Intel Xeon 6975P-C).", "Our DFT code, r²SCAN DFPT Γ-point phonons, permittivity and Born charges with their ground state (14 atoms, 5×5×5 k-mesh, further k-points of its own for the field's response): 2.7 min on 4 vCPUs (AMD EPYC).", "pydefect, finite-size charge corrections, 19 runs: 2 to 3 s each on 4 vCPUs, summing to 39 s.", "Its runs, timed or not, include those on the perfect crystal, and the semilocal search for the defect's structures."]}}